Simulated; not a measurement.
{"formula": "Tl4OIF", "space_group": "P2_1/m", "property": "relaxed structure and formation energy", "method": {"name": "r²SCAN+rVV10", "program": "our DFT code"}, "notes": ["The values with spin–orbit coupling rest on a further run, with no atom moved. All the others leave it out. In our tests on six compounds, our DFT code and VASP differed by 0.01 eV per atom on average in the coupling's effect on the formation energy.", "The hull is built from a list of measured and predicted phases of these elements, in the same method. Most of those were relaxed by a learned potential and then loosely by DFT, which in a few left the potential's cell as it was.", "Without spin–orbit coupling, which lowers free atoms of Tl, Pb, Bi and Po, the cohesive energy is too high.", "A label such as Tl1 counts that element's sites, in the structure's order.", "Our list of phases has no other structure of this formula, so none was compared.", "The gap in r²SCAN+rVV10 is typically 20 to 30% too narrow, by our tests.", "With spin–orbit coupling a gap in r²SCAN+rVV10 is usually too narrow, so it needn't be nearer the real one than the gap without."], "structure": {"cell": {"a": 6.527, "b": 7.089, "c": 9.096, "beta": 105.01}, "sites": [["Tl", "2e", 0.0376, 0.25, 0.4534], ["Tl", "2e", 0.1689, 0.25, 0.8795], ["Tl", "4f", 0.4298, 0.5038, 0.2932], ["O", "2e", 0.3235, 0.25, 0.6624], ["I", "2e", 0.7161, 0.25, 0.0459], ["F", "2e", 0.8177, 0.25, 0.6383]], "relaxed_in": "r²SCAN+rVV10", "before_relaxation": {"source": "a calculated one from the Alexandria database", "space_group": "P2_1/m", "cell": {"a": 6.725, "b": 7.465, "c": 9.703, "beta": 104.07}, "sites": [["Tl", "2e", 0.0615, 0.25, 0.497], ["Tl", "2e", 0.1884, 0.25, 0.8941], ["Tl", "4f", 0.4105, 0.5112, 0.2658], ["O", "2e", 0.3448, 0.25, 0.6877], ["I", "2e", 0.731, 0.25, 0.0616], ["F", "2e", 0.8438, 0.25, 0.6728]]}}, "values": {"formation_energy_eV_per_atom": -0.973, "energy_above_hull_meV_per_atom": 70, "cohesive_energy_eV_per_atom": 3.06, "band_gap_eV": 1.76, "gap_is_direct": false, "least_direct_gap_eV": 2.07, "density_g_per_cm3": 8.0, "volume_Å3_per_atom": 29.04, "magnetic_order": "none", "formation_energy_with_spin_orbit_eV_per_atom": -0.894, "band_gap_with_spin_orbit_eV": 1.59, "least_direct_gap_with_spin_orbit_eV": 1.87, "dimensions_of_bonding": 3, "is_polar": false, "nearest_neighbours_Å": {"Tl–O": 2.29, "Tl–F": 2.48, "Tl–I": 3.46}, "neighbours": {"Tl1": "1 O at 2.29 Å, 1 F at 2.48 Å (O–Tl–F 86°), 5 Tl (2 at 3.71, 2 at 3.72 and 1 at 3.75 Å) and 1 I at 3.76 Å [2 more F at 3.82 Å]", "Tl2": "1 O at 2.44 Å, 1 F at 2.73 Å (O–Tl–F 78°) and 4 I (1 at 3.50 and 3 at 3.65 Å)", "Tl3": "1 O at 2.34 Å, 1 F at 2.56 Å (O–Tl–F 84°), 2 I at 3.46 and 3.74 Å and 5 Tl at 3.49 to 3.81 Å", "O": "4 Tl (1 at 2.29, 2 at 2.34 and 1 at 2.44 Å)", "I": "9 Tl at 3.46 to 3.76 Å", "F": "4 Tl (1 at 2.48, 2 at 2.56 and 1 at 2.73 Å)"}, "lowest_mixture_of_other_formulas": [{"formula": "Tl3OI", "space_group": "P6_3/mmc", "share_of_atoms": 0.714, "formation_energy_eV_per_atom": -0.706, "structure_is_from": "Alexandria"}, {"formula": "TlF", "space_group": "Pbcm", "share_of_atoms": 0.286, "formation_energy_eV_per_atom": -1.889, "structure_is_from": "the Materials Project"}], "energy_above_that_mixture_meV_per_atom": 70}, "notes_on_the_results": {"notes": ["DFT reaches this structure both by itself and after a learned potential has taken the relaxation's first steps. No distortion of lower symmetry was looked for, except any that an order of spins or orbitals brings, so the crystal may be unstable against one.", "Through its 1 O, 1 I and 1 F, Tl1 shares an edge with 1 Tl, and corners with 12 Tl (Tl–O/I/F–Tl 69 to 147°). Through its 1 O, 4 I and 1 F, Tl2 shares faces with 2 Tl, edges with 9 Tl, and corners with 14 Tl (Tl–I–Tl 77 to 152°). Through its 1 O, 2 I and 1 F, Tl3 shares faces with 2 Tl, edges with 3 Tl, and corners with 10 Tl (Tl–I/O/F–Tl 58 to 147°).", "The crystal's strongest bonds, judged by their lengths, formed layers before its relaxation, and now form a three-dimensional network. A bond that joins them, Tl–I, has shortened from 4.27 to 3.76 Å.", "The formation energy is relative to hcp Tl, O₂ molecules, solid I₂ and F₂ molecules.", "No moments survive from a start with parallel spins.", "The band gap is indirect, from the zone-boundary point k = (0.5, 0, −0.5) to a point near k = (0, 0.07, 0). The least direct gap lies at a point near k = (0.47, 0.1, −0.2). Here k is in the reciprocal axes of the conventional cell."], "on_the_method": {"known_error": "On compounds with a large volume per atom in our tests, it missed measured formation enthalpies by 0.06 eV per atom and volumes by 1.7% on average. Its competing phases and elements may have used any of our builds. Put on one zero, their energies agreed within 0.13 meV per atom in nine of ten, but about one magnetic run in fifty ended in another state."}}, "run_times": {"relaxation_and_ground_state": ["The learned potential PET-MAD, first guess at the structure, which DFT may not use (14 atoms): 10 s on 4 vCPUs (Intel Xeon).", "Our DFT code, r²SCAN+rVV10 single point, 3 runs (14 atoms): from 16 s (18 k-points) to 37 s (24 k-points, spin-polarised) on 4 vCPUs (Intel Xeon), summing to 87 s.", "Our DFT code, r²SCAN+rVV10 relaxation, 4 runs (14 atoms): from 11 s (18 k-points, 7 steps) to 22 s (24 k-points, 11 steps) on 16 vCPUs, summing to 61 s.", "Our DFT code, r²SCAN+rVV10 single point with band energies, 2 runs (14 atoms, 24 k-points): 7 s (bands at 85 k-points) and 10 s (bands at 53 k-points) on 16 vCPUs.", "Our DFT code, r²SCAN+rVV10 single point with band energies (14 atoms, 24 k-points, bands at 10 k-points): 17 s on 4 vCPUs (Intel Xeon).", "Our DFT code, r²SCAN+rVV10+SOC single point with band energies, 2 runs (14 atoms, 18 k-points): 8 s (with a search for the band edges over many further k-points) and 16 s (bands at 15 k-points) on 16 vCPUs.", "Together these used 35 vCPU-minutes."]}}